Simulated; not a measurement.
{"formula": "La2GaGe2", "space_group": "C2/m", "property": "orbital make-up of the electronic states", "method": {"name": "r²SCAN, with Löwdin's projections of the states", "program": "our DFT code", "known_error": "In our tests on 61 crystals, our DFT code and VASP agreed within 0.05 eV on a centre and 1 point on a share nine times in ten, but another choice of orbitals often changes a share by 10 to 60% of itself, and typically moves a centre by 0.1 eV, or by 0.3 for an early metal's d and 0.7 for a metal's p."}, "notes": ["Our DFT code projects the states on free atoms' orbitals, made orthogonal by Löwdin's method, and our own script averages over energy, so counts and shares are approximate.", "A shell's centre is the mean energy of the middle 80% of its filled states, over all its element's atoms, and its marks are the means around their 10% and 90% points. Its count includes its share of the bonds, so a formally empty shell has one too.", "Energies are from the Fermi level, and states are counted down to −12 eV, or −17 for La 5d, Ga 4s, Ga 4p, Ge 4s and Ge 4p. A shell may have gaps between its marks, so its centre is a mean and needn't be a level. Weight in a distant band can pull a mark far out, and the centre too.", "Densities of states are of both spins, and are converged to about 5%, except beside narrow peaks and in dips. Those at the Fermi level are averaged over about 0.1 eV, so beside a steep edge they take in its tail.", "The rest of the states lies in shells that aren't named, such as most elements' outer s, or in no orbital, as between the atoms. Most metals' empty p shells aren't projected on, so their neighbours' counts and shares take in part of that weight.", "The d shell of La is wide enough to take in part of the neighbours' states, so its weight in the filled states and at the Fermi level can be too high.", "The f shell of La is empty in the free atom, so its count is mixed in from other states, and its weight in the filled states and at the Fermi level depends much on the projection."], "values": {"filled_shells": {"La 5d": {"electrons_per_atom": 2.1, "centre_eV": -2.13, "lower_mark_eV": -7.2, "upper_mark_eV": -0.5}, "La 4f": {"electrons_per_atom": 0.2, "centre_eV": -1.49, "lower_mark_eV": -4.9, "upper_mark_eV": -0.3}, "Ga 4s": {"electrons_per_atom": 1.0, "centre_eV": -6.84, "lower_mark_eV": -9.8, "upper_mark_eV": -3.2}, "Ga 4p": {"electrons_per_atom": 2.0, "centre_eV": -3.14, "lower_mark_eV": -8.7, "upper_mark_eV": -0.9}, "Ge 4s": {"electrons_per_atom": 1.3, "centre_eV": -8.5, "lower_mark_eV": -10.5, "upper_mark_eV": -4.9}, "Ge 4p": {"electrons_per_atom": 2.8, "centre_eV": -2.45, "lower_mark_eV": -5.8, "upper_mark_eV": -0.9}}, "states_at_the_fermi_level_per_eV_per_atom": 0.25, "mean_states_per_eV_per_atom_in_ranges_from_the_fermi_level": {"−1.5 to 0 eV": 0.52, "−0.3 to 0 eV": 0.27, "0 to 0.3 eV": 0.34, "0 to 1.5 eV": 0.63}, "shares_at_the_fermi_level_percent": {"La 5d": 51, "Ge 4p": 22, "La 4f": 9, "Ga 4p": 9, "Ga 4s": 2, "Ge 4s": 2, "the rest": 4}, "states_at_the_fermi_level_per_eV_per_atom_of_its_element": {"La 5d": 0.32, "La 4f": 0.058, "Ga 4s": 0.026, "Ga 4p": 0.11, "Ge 4s": 0.012, "Ge 4p": 0.14}}, "structure": {"cell": {"a": 11.497, "b": 4.289, "c": 11.003, "beta": 111.1}, "sites": [["La", "4i", 0.0897, 0, 0.4101], ["La", "4i", 0.2982, 0, 0.8538], ["Ga", "4i", 0.4562, 0, 0.2046], ["Ge", "4i", 0.0612, 0, 0.9269], ["Ge", "4i", 0.3406, 0, 0.3578]], "relaxed_in": "r²SCAN", "starting_structure": "a calculated one from the Alexandria database"}, "ground_state": {"method": "r²SCAN", "program": "our DFT code", "energy_above_hull_meV_per_atom": 17, "magnetic_order": "none"}, "notes_on_the_results": {"notes": ["Within 1.5 eV of the Fermi level the density of states, per eV and atom and averaged over about 0.1 eV, is highest (1.19) at the upper end of that range. Within 1.5 eV of the Fermi level it is lowest (0.22) at −0.05 eV."]}, "run_times": {"this_property": ["Our DFT code, r²SCAN single point with density of states (10 atoms, 9×9×9 k-mesh, 17×17×17 k-mesh for the density of states): 2.7 min on 16 vCPUs (AMD EPYC)."]}}